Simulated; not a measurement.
{"formula": "BaY2ZnO5", "space_group": "Pnma", "property": "Seebeck coefficient against doping and temperature", "of": {"carriers": "holes"}, "method": {"name": "Boltzmann equation at a constant relaxation time, on HSE06's bands with spin–orbit coupling, as our own script fitted them to its levels and r²SCAN's", "program": "The DFT code and BoltzTraP2 26.3.1", "known_error": "In our only tests with gaps over 1 eV in r²SCAN, on three oxides and TiCoSb, whose gaps reach 2.2 eV, it fell short of all 14 measured coefficients, typically by a third. Our checks add no k-points between the lines that a note describes, so a value can occasionally be off by several times what they show, above all where many bands cross near an edge, as in a supercell."}, "notes": ["Each mass is that of one parabolic band with as many holes and the same conductivity or Seebeck coefficient.", "While one sign of carrier conducts, the coefficient depends on how the relaxation time changes with energy, and not on its length. The second set of values has scattering in proportion to the density of states, which in doped crystals missed measurements by more, nearly always falling short, and sometimes had the wrong sign.", "The highest power factor is sought among the dopings of 10¹⁷ to 10²¹ per cm³ that give the coefficient the carriers' own sign, and leave the Fermi level within 0.5 eV of the gap.", "Doping only moves the Fermi level in the static crystal's bands, which is crude at 10²¹ per cm³. Phonon drag and polarons are left out, and whether the crystal can be so doped or so heated isn't calculated.", "The remaining notes are on the crystal's structure and ground state.", "The gap in r²SCAN is typically 20 to 30% too narrow, by our tests."], "caution": "Some of these results are doubtful; see the notes after them.", "structure": {"cell": {"a": 12.328, "b": 5.71, "c": 7.073}, "sites": [["Ba", "4c", 0.1004, 0.25, 0.0769], ["Y", "4c", 0.2079, 0.25, 0.6198], ["Y", "4c", 0.4255, 0.25, 0.8994], ["Zn", "4c", 0.3497, 0.25, 0.3087], ["O", "4c", 0.3993, 0.25, 0.5738], ["O", "8d", 0.0657, 0.5029, 0.6659], ["O", "8d", 0.2249, 0.4984, 0.358]], "relaxed_in": "r²SCAN", "starting_structure": "a measured one from the Crystallography Open Database"}, "values": {"net_doping_per_cm3": [1e+18, 1e+19, 1e+20, 1e+21], "seebeck_coefficient_microvolt_per_K": {"300 K": [578, 381, 198, 60], "600 K": [674, 476, 281, 102], "900 K": [718, 519, 322, 132]}, "seebeck_coefficient_with_scattering_by_density_of_states_microvolt_per_K": {"300 K": [516, 319, 137, 47], "600 K": [616, 418, 228, 71], "900 K": [668, 470, 275, 92]}, "seebeck_coefficient_by_axis_microvolt_per_K": {"a": {"300 K": [574, 378, 194, 54], "600 K": [667, 468, 274, 92], "900 K": [710, 512, 315, 126]}, "b": {"300 K": [582, 385, 202, 64], "600 K": [680, 481, 287, 106], "900 K": [722, 524, 326, 134]}, "c": {"300 K": [547, 349, 158, null], "600 K": [624, 426, 231, null], "900 K": [699, 501, 307, 163]}}, "conductivity_over_relaxation_time_1e18_per_ohm_m_s": {"300 K": [0.027, 0.27, 2.6, 24], "600 K": [0.025, 0.25, 2.4, 22], "900 K": [0.022, 0.22, 2.1, 19]}, "conductivity_over_relaxation_time_by_axis_1e18_per_ohm_m_s": {"a": {"300 K": [0.028, 0.28, 2.8, 24], "600 K": [0.025, 0.25, 2.5, 21], "900 K": [0.021, 0.21, 2.1, 17]}, "b": {"300 K": [0.05, 0.5, 4.9, 47], "600 K": [0.048, 0.48, 4.7, 44], "900 K": [0.043, 0.43, 4.2, 38]}, "c": {"300 K": [0.0023, 0.023, 0.21, null], "600 K": [0.0015, 0.015, 0.14, null], "900 K": [0.0011, 0.011, 0.1, 0.77]}}, "fermi_level_below_the_valence_band_top_eV": {"300 K": [-0.11, -0.05, 0.03, 0.16], "600 K": [-0.27, -0.15, -0.03, 0.15], "900 K": [-0.47, -0.29, -0.1, 0.12]}, "conductivity_mass_in_electron_masses": {"300 K": [1.1, 1.1, 1.1, 1.2], "600 K": [1.1, 1.1, 1.2, 1.3], "900 K": [1.3, 1.3, 1.3, 1.5]}, "seebeck_mass_in_electron_masses": {"300 K": [1.9, 1.9, 2.0, 2.0], "600 K": [2.0, 2.0, 2.0, 1.8], "900 K": [1.9, 1.9, 1.9, 1.7]}, "highest_power_factor_over_relaxation_time_1e10_W_per_m_K2_s": {"300 K": 13, "600 K": 28, "900 K": 35}, "doping_at_that_power_factor_per_cm3": {"300 K": 4e+20, "600 K": 4e+20, "900 K": 6e+20}, "seebeck_coefficient_at_that_power_factor_microvolt_per_K": {"300 K": 118, "600 K": 162, "900 K": 178}, "gap_of_these_bands_eV": 4.71}, "ground_state": {"method": "r²SCAN", "program": "dft", "energy_above_hull_meV_per_atom": 1, "magnetic_order": "none"}, "notes_on_the_results": {"notes": ["The bands are r²SCAN's, corrected by a fit to HSE06's own levels at 35 k-points. Near the edges the fit misses a point that is left out of it by about 2 meV, on average.", "The bands have a gap of 4.71 eV, against a gap of 3.67 eV in r²SCAN with spin–orbit coupling.", "The sums count the calculated bands' states within 1.2 eV of the band edges, with BoltzTraP2's limit on the Fermi function's argument (fd._FD_XMAX) set to 60. For the second set, our script finds the mean squared velocity at each energy in bins of 0.005 meV, on up to eight randomly shifted k-meshes.", "BoltzTraP2 interpolated the bands from 522 k-points that symmetry leaves distinct, and misses further points near the edges by about 1 meV. The crystal's lattice planes lie up to 12.3 Å apart, so each k-point near a band edge was put on a line of 16 across the zone, at right angles to those planes. As a check, the sums were repeated with lines of half as many, and with a Fourier series that is smoother from one line to the next, each time with other random shifts. That changes the given tables of Seebeck coefficients and conductivities by 4% or less, with a coefficient's size taken as at least 86 μV/K and at most 500. The values along an axis are null wherever it conducts under 2% as well as the best, since the fit's errors of a few meV can exceed the bands' own dispersion along it.", "The values without an axis are for grains of all orientations side by side. It can conduct under 5% as well along c as it does at best, so the coefficient there is of little use."]}, "run_times": {"this_property": ["r²SCAN+SOC single point with band energies, 6 runs (36 atoms, 24 k-points): from 34 s (bands at 5 k-points) to 93 s (bands at 45 k-points) on 16 vCPUs (AMD EPYC), summing to 6.7 min.", "Gaussian-process model of a hybrid's correction to the bands, 3 runs: 1 to 2 s each on 4 vCPUs (Intel Xeon), summing to 4 s.", "HSE06+SOC single point with band energies, 5 runs (36 atoms, 8 k-points, bands at 6 k-points, light settings): 1.9 to 2.3 min each on 32 vCPUs (AMD EPYC), summing to 11 min.", "r²SCAN+SOC single point with band energies, 8 runs (36 atoms, 24 k-points, bands at 49 k-points): 99 s to 16 min each on 16 vCPUs (Intel Xeon), summing to 36 min.", "BoltzTraP2, band interpolation and Boltzmann transport, 3 runs (36 atoms, 26 bands): from 36 s (276 irreducible k-points) to 48 s (522 irreducible k-points) on 4 vCPUs (AMD EPYC), summing to 2.0 min.", "Together these used 17 vCPU-hours."]}}